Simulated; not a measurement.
{"formula": "Dy3Pt2Ga9", "space_group": "Immm", "property": "relaxed structure and formation energy", "method": {"name": "r²SCAN", "program": "our DFT code", "known_error": "On compounds of trivalent lanthanides with 4f in the core in our tests, it missed measured volumes by 1.5% and five formation enthalpies by 0.1 eV per atom on average. Its competing phases and elements may have used one too. Put on one zero, their energies agreed within 0.13 meV per atom in nine of ten, but about one magnetic run in fifty ended in another state."}, "notes": ["The values with spin–orbit coupling rest on a further run, with no atom moved. All the others leave it out. In our tests on six compounds, our DFT code and VASP differed by 0.01 eV per atom on average in the coupling's effect on the formation energy. The coupling's change in the states at the Fermi level is from a coarse mesh of k-points, which in our tests left it up to 0.06 per eV per atom off.", "The hull is built from a list of measured and predicted phases of these elements, in the same method. Most of those were relaxed by a learned potential and then loosely by DFT, which in a few left the potential's cell as it was.", "The states at the Fermi level are averaged over about 0.1 eV.", "A label such as Dy1 counts that element's sites, in the structure's order.", "The formation energy is relative to hcp Dy (taken without spin, though weak 5d moments would lower it by about 20 meV per atom), fcc Pt and α-Ga.", "Our list of phases has no other structure of this formula, so none was compared.", "Dy is calculated as trivalent, with its 4f electrons held in the core, so their moment and levels are left out. Its PAW file is pslibrary's, regenerated with an added f projector that was set by agreement with VASP.", "Holding 4f in the core leaves false steps in formation energy from one lanthanide to the next. The energy above the hull mostly cancels these steps. A frozen 4f shell overstates the lanthanides' contraction. In our r²SCAN tests against measured cells, insulators' volumes were typically 2% too large with Pr or Nd and 1 to 2% too small with Dy to Tm, against 0.5% too large with Y, La or Lu.", "Its values with spin–orbit coupling are our DFT code's without it, plus the changes that VASP finds in r²SCAN, since our DFT code can't add it with our PAW files that hold 4f electrons in the core."], "structure": {"cell": {"a": 4.176, "b": 9.956, "c": 12.224}, "sites": [["Dy", "2a", 0, 0, 0], ["Dy", "4i", 0, 0, 0.3233], ["Pt", "4h", 0, 0.2273, 0.5], ["Ga", "2d", 0.5, 0, 0.5], ["Ga", "8l", 0, 0.2795, 0.1297], ["Ga", "8l", 0, 0.3751, 0.3315]], "relaxed_in": "r²SCAN", "before_relaxation": {"source": "a calculated one from the Materials Project", "space_group": "Immm", "cell": {"a": 4.254, "b": 9.847, "c": 12.402}, "sites": [["Dy", "2a", 0, 0, 0], ["Dy", "4i", 0, 0, 0.3083], ["Pt", "4h", 0, 0.1984, 0.5], ["Ga", "2d", 0.5, 0, 0.5], ["Ga", "8l", 0, 0.2825, 0.137], ["Ga", "8l", 0, 0.3706, 0.342]]}}, "values": {"formation_energy_eV_per_atom": -0.769, "energy_above_hull_meV_per_atom": 13, "band_gap_eV": 0.0, "states_at_fermi_level_per_eV_per_atom": 0.27, "unenhanced_sommerfeld_coefficient_mJ_per_K2_per_mol_of_atoms": 0.65, "density_g_per_cm3": 9.84, "volume_Å3_per_atom": 18.15, "magnetic_order_without_4f_moments": "none", "formation_energy_with_spin_orbit_eV_per_atom": -0.758, "band_gap_with_spin_orbit_eV": 0.0, "states_at_fermi_level_with_spin_orbit_per_eV_per_atom": 0.28, "dimensions_of_bonding": 3, "is_polar": false, "nearest_neighbours_Å": {"Ga–Ga": 2.49, "Pt–Ga": 2.53, "Dy–Ga": 3.0}, "neighbours": {"Dy1": "12 Ga (8 at 3.19 and 4 at 3.20 Å) and 4 Pt at 3.43 Å", "Dy2": "10 Ga (2 at 3.00 and 8 at 3.08 Å) and 2 Pt at 3.13 Å", "Pt": "8 Ga (2 at 2.53, 4 at 2.62 and 2 at 3.08 Å) and 4 Dy (2 at 3.13 and 2 at 3.43 Å)", "Ga1": "4 Ga at 2.71 Å, 4 Dy at 3.00 Å and 4 Pt at 3.08 Å [distorted cuboctahedron]", "Ga2": "2 Pt at 2.62 Å, 4 Ga (3 at 2.64 and 1 at 2.71 Å) and 3 Dy (2 at 3.08 and 1 at 3.20 Å) [1 more Ga at 3.17 Å]", "Ga3": "4 Ga (1 at 2.49 and 3 at 2.64 Å), 1 Pt at 2.53 Å and 4 Dy (2 at 3.08 and 2 at 3.19 Å)"}, "shortest_distances_of_other_pairs_Å": {"Dy–Dy": 3.95}, "lowest_mixture_of_other_formulas": [{"formula": "Dy4Pt3Ga16", "space_group": "P4/mmm", "share_of_atoms": 0.411, "formation_energy_eV_per_atom": -0.683, "structure_is_from": "Alexandria"}, {"formula": "Dy4PtGa12", "space_group": "Im-3m", "share_of_atoms": 0.304, "formation_energy_eV_per_atom": -0.685, "structure_is_from": "the Materials Project"}, {"formula": "DyPtGa2", "space_group": "Cmcm", "share_of_atoms": 0.286, "formation_energy_eV_per_atom": -1.026, "structure_is_by_analogy": true}], "energy_above_that_mixture_meV_per_atom": 13}, "notes_on_the_results": {"notes": ["DFT reaches this structure both by itself and after a learned potential has taken the relaxation's first steps. No distortion of lower symmetry was looked for, except any that an order of spins or orbitals brings, so the crystal may be unstable against one.", "The relaxed crystal is itself among the listed phases, one from the Materials Project, and the Materials Project or the COD lists a sample in its space group.", "No lower state came from starting with parallel or opposed spins.", "Its electrons could fill whole bands, but these overlap the next by at least 1.60 eV."]}, "run_times": {"relaxation_and_ground_state": ["The learned potential PET-OMat, first guess at the structure, which DFT may not use (14 atoms): 9 s on 4 vCPUs (AMD EPYC).", "Our DFT code, r²SCAN single point, 10 runs (14 atoms): from 15 s (135 k-points, light settings) to 45 s (135 k-points, spin-polarised, light settings) on 4 vCPUs (AMD EPYC), summing to 4.3 min.", "Our DFT code, r²SCAN single point, 4 runs: from 12 s (14 atoms, 375 k-points) to 30 s (28 atoms, 90 k-points, spin-polarised, light settings) on 16 vCPUs (AMD EPYC), summing to 96 s.", "Our DFT code, r²SCAN relaxation, 3 runs (14 atoms): from 9 s (81 k-points, 6 steps) to 25 s (375 k-points, 4 steps) on 16 vCPUs (AMD EPYC), summing to 45 s.", "Our DFT code, r²SCAN single point with band energies (14 atoms, 192 k-points, bands at 166 k-points): 20 s on 16 vCPUs (AMD EPYC)."]}}